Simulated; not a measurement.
{"formula": "MgZnS2", "space_group": "Pmc2_1", "property": "point defect", "of": {"defect": "S vacancy", "site": ["S", "2a", 0, 0.1737, 0.3853]}, "method": {"name": "HSE06 supercell at one k-point, with the atoms held where r²SCAN left them after a search in PBEsol, and corrected for its size", "program": "VASP 6.6.1, with our DFT code for the band gap and the permittivities, and pydefect 0.10.1 for the correction", "known_error": "Seven anion vacancies' levels were 0.5 eV from measured ones on average."}, "notes": ["Only the nearest neighbours are listed, so longer bonds may be left out.", "The remaining notes are on the crystal's structure and ground state.", "The gap in r²SCAN is typically 20 to 30% too narrow, by our tests."], "caution": "Some of these results are doubtful; see the notes after them.", "values": {"host_band_gap_eV": 3.88, "stable_charges": [2, 0, -1, -2], "transition_levels": [{"charges": "+2/0", "above_valence_band_eV": 2.2, "below_conduction_band_eV": 1.68}, {"charges": "0/-1", "above_valence_band_eV": 3.5, "below_conduction_band_eV": 0.38}, {"charges": "-1/-2", "above_valence_band_eV": 3.82, "below_conduction_band_eV": 0.07}]}, "structure": {"cell": {"a": 3.906, "b": 6.795, "c": 6.368}, "sites": [["Mg", "2a", 0, 0.1708, 0], ["Zn", "2b", 0.5, 0.336, 0.5], ["S", "2a", 0, 0.1737, 0.3853], ["S", "2b", 0.5, 0.3434, 0.8679]], "relaxed_in": "r²SCAN", "starting_structure": "a calculated one from the Alexandria database"}, "ground_state": {"method": "r²SCAN", "program": "our DFT code", "energy_above_hull_meV_per_atom": 26, "magnetic_order": "none"}, "notes_on_the_results": {"notes": ["Charges from +2 to −4 were calculated, in a supercell of 48 atoms whose images lie 10.1 Å apart. There, at one mean-value k-point, away from Γ, VASP relaxed 22 defect structures with PBEsol, and then, with r²SCAN, the best at each charge that the defect held. A relaxation stops, often at its first step in the second functional, once it is predicted to gain under 4 meV more in the first or 8 meV in the second, and that gain is counted. One that runs out of steps may have up to 50 meV left. The size correction (after Kumagai and Oba) uses a static permittivity of 7.1 to 7.6 by axis. Of two sites it is on the one that is lowest at a charge of +2, by 0.39 eV in PBEsol. Its other charges were started only there, and on another site its levels may differ.", "VASP then ran HSE06 on five of the defect's structures and on the perfect cell, with the atoms held. Those are the states that were stable in r²SCAN or might become so, and the hybrid hasn't tested any other charge. The valence-band top is the perfect cell's highest level, moved by r²SCAN's step from its k-point to the true top, and the gap of 3.9 eV is HSE06's by our DFT code.", "As the Fermi level rises through the gap, the defect's charge goes from +2 to 0, then −1, then −2. (+2/0) lies 2.20 eV above the valence-band top and 1.68 eV below the conduction-band bottom. It takes more than one electron at once (negative U), and there the charge +1 lies 0.25 eV higher. (0/−1) lies 3.50 eV above the valence-band top and 0.38 eV below the conduction-band bottom. (−1/−2) lies 3.82 eV above the valence-band top and 0.07 eV below the conduction-band bottom.", "Counting from the valence-band top, the study from r²SCAN's energies, in the same gap, has (+2/0) at 2.20 eV; (0/−1) at 3.39 eV; (−1/−2) at 3.75 eV.", "At a charge of +2, one Mg atom nearby moves 1.0 Å away from the site, and then has 4 S at 2.36 to 2.76 Å, while one other Mg atom moves 0.7 Å away from the site. At a charge of 0, its 2 nearest Zn (at first 2.36 Å away) move by 0.1 to 0.5 Å inwards, and its 2 nearest Mg (at first 2.45 Å away) move about 0.25 Å inwards. At a charge of −1, with one unpaired electron and 58% of the atoms' spin on two Zn, its 2 nearest Zn (at first 2.36 Å away) move about 0.4 Å inwards, and its 2 nearest Mg (at first 2.45 Å away) move about 0.45 Å inwards. At a charge of −2, its 2 nearest Zn (at first 2.36 Å away) move about 0.45 Å inwards, and its 2 nearest Mg (at first 2.45 Å away) move about 0.55 Å inwards.", "That near the conduction-band bottom, and at so high a charge, (−1/−2) may not lie in the gap at all, given the error of the correction for the cell's size.", "HSE06 often makes so wide a gap too narrow, by a few tenths of an eV or, in the widest, by over 2 eV, so levels may lie further from one edge or both than is given, and one just inside the true gap may be missed."]}, "run_times": {"this_property": ["Our DFT code, r²SCAN single point (8 atoms, 54 k-points): 7 s on 4 vCPUs (AMD EPYC).", "Our DFT code, HSE06 single point with band energies (8 atoms, 45 k-points, bands at 1 k-point): 25 s on 16 vCPUs (AMD EPYC).", "Our DFT code, r²SCAN single point with band energies (8 atoms, 128 k-points, bands at 4 k-points): 10 s on 4 vCPUs (AMD EPYC).", "Our DFT code, r²SCAN DFPT Γ-point phonons, permittivity and Born charges with their ground state (8 atoms, 54 k-points, further k-points of its own for the field's response): 44 s on 16 vCPUs (Intel Xeon).", "pydefect, finite-size charge corrections, 28 runs: 2 to 4 s each on 4 vCPUs, summing to 65 s.", "Its runs, timed or not, include those on the perfect crystal, and the semilocal search for the defect's structures."]}}